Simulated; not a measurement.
{"formula": "Ba8RhPt3", "space_group": "R-3m", "property": "plasma frequency and Fermi velocity", "method": {"name": "r²SCAN+rVV10", "program": "The DFT code and BoltzTraP2 26.3.1", "known_error": "In our tests on 28 metals, its plasma frequencies missed the measured ones by 13% in the median and were mostly too high, most of all in the magnets Fe and FeSn, at 1.7 and 2.6 times the measured."}, "notes": ["BoltzTraP2 interpolated the bands from 344 irreducible k-points. The sums over the Fermi surface are at 300 K, without spin–orbit coupling. The plasma frequency is Drude's, unscreened. All electrons are taken to have one mean free path λ, which isn't calculated. Correlations that make electrons heavier are left out."], "values": {"plasma_frequency_eV": 2.48, "rms_fermi_velocity_1e5_m_per_s": 4.83, "resistivity_times_mean_free_path_1e-16_ohm_m2": 39.7, "lowest_plasma_frequency_eV": 2.25, "highest_plasma_frequency_eV": 2.58, "resistivity_times_mean_free_path_along_best_axis_1e-16_ohm_m2": 37.3, "resistivity_times_mean_free_path_along_worst_axis_1e-16_ohm_m2": 45.6}, "structure": {"cell": {"a": 9.088, "c": 21.904}, "sites": [["Ba", "6c", 0, 0, 0.258], ["Ba", "18h", 0.1635, 0.8365, 0.0751], ["Rh", "3a", 0, 0, 0], ["Pt", "9e", 0.5, 0, 0]], "relaxed_in": "r²SCAN+rVV10", "starting_structure": "a calculated one from the Alexandria database"}, "ground_state": {"method": "r²SCAN+rVV10", "program": "dft", "energy_above_hull_meV_per_atom": 2, "magnetic_order": "none"}, "notes_on_the_results": {"notes": ["The plasma frequency is 2.58 eV in the ab plane and 2.25 along c, with a root mean square of 2.48. On their own k-mesh, these sums have 0.44 states per eV and atom at the Fermi level.", "The resistivity times λ is 37.3 × 10⁻¹⁶ Ω m² in the ab plane and 45.6 along c, with a harmonic mean of 39.7."]}, "run_times": {"this_property": ["r²SCAN+rVV10 single point with band energies, 7 runs (12 atoms, 108 k-points): from 10 s (bands at 26 k-points) to 38 s (bands at 320 k-points) on 16 vCPUs (AMD EPYC), summing to 3.0 min.", "BoltzTraP2, band interpolation and Boltzmann transport, 4 runs (12 atoms, 6 bands): from 3 s (146 irreducible k-points) to 4 s (344 irreducible k-points) on 4 vCPUs (AMD EPYC), summing to 15 s.", "Together these used 48 vCPU-minutes."]}}